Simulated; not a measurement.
{"formula": "Zn2CoF6", "space_group": "C2/c", "property": "altermagnetism and spin splitting", "method": {"name": "r²SCAN+U (U = 2.3 eV on Co)", "program": "dft", "known_error": "Its classing of a given order agreed with a second analysis for all 137 antiferromagnets in our tests, so it is as sure as the calculated order and structure."}, "notes": ["These values belong to the calculated collinear order, which may well not be the real one, and another order would have others.", "The remaining notes are on the crystal's structure and ground state.", "In our tests on five chlorides and bromides, the gap in r²SCAN with a U was up to 1.5 eV too narrow. We have tested no fluoride, whose gap may be several eV too narrow.", "r²SCAN+U can choose the wrong magnetic order, or give one to a crystal that really has none."], "caution": "The crystal's structure or ground state is in some doubt; see the notes after the results.", "values": {"is_altermagnet": false, "largest_spin_moment_within_a_sphere_μB": 2.61}, "structure": {"cell": {"a": 8.639, "b": 9.954, "c": 5.022, "beta": 106.59}, "sites": [["Zn", "8f", 0.1704, 0.0968, -0.0009], ["Co", "4e", 0, 0.4004, 0.25], ["F", "8f", 0.0989, 0.0884, 0.5885], ["F", "8f", 0.1378, 0.2813, 0.1016], ["F", "8f", 0.1478, 0.4521, 0.6359]], "relaxed_in": "r²SCAN+U (U = 2.3 eV on Co)", "starting_structure": "a calculated one from the Alexandria database"}, "ground_state": {"method": "r²SCAN+U", "program": "dft", "energy_above_hull_meV_per_atom": 84, "magnetic_order": "antiferromagnetic", "kind_of_order_is_decided_in_this_method": false}, "notes_on_the_results": {"notes": ["In the calculated order, spins are parallel out to 5.02 Å, and opposed in all of the Co–Co pairs at 5.27 Å and in all at 6.33 Å. The real crystal's pattern can be another.", "It isn't an altermagnet, since a translation takes one spin's atoms to the other's, which makes the two spins' bands the same at every k-point. None of the orders that were searched is one.", "The remaining notes are on the crystal's structure and ground state.", "The magnetic order is undecided, since the lowest states are too close to rank with confidence.", "The gap depends on the order: in r²SCAN+U and on the same k-points, another state, with a net moment of 3.0 μB per formula unit, has a gap that is 0.08 eV narrower."]}}